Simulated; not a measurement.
{"fragment": "CH3C(CH)N", "formula": "C3H4N", "face": "hexagonal MoSi₂(10-11)", "about": "Part of a network of reactions for the thermal atomic layer deposition of MoSi2 on itself. The slab was cut from the crystal at rev-vdW-DF2's lattice (a = 4.612, c = 6.600 Å), and is 6.8 Å thick, with its lowest 45% of atoms held and Si outermost. In rev-vdW-DF2 it had the lowest surface energy, by only 0.7%, of 24 endings of 6 low-index faces that aren't polar, each in its smallest cell, at chemical potentials midway between those of the film's equilibria with its two neighbouring solids. In rev-vdW-DF2's tests of this slab with Cl, CO and an adatom, a finer k-mesh than the energies' moved an energy of adsorption by up to 0.02 eV (1.5%), a wider cell (where the site was the same) by 0.02 eV (1.3%), and more held layers by 0.03 eV (2.0%), where the percentages are of those energies' mean size. The solid MoSi2 of a cycle's reactions is the usual form, against which this one's static energy is +0.028 eV an atom in rev-vdW-DF2. The film is taken to be this form of the crystal, though it may grow in another, or be amorphous.", "method": "Plane-wave PAW DFT. rev-vdW-DF2 made the structures and vibrations, from starts that learned potentials proposed, and r²SCAN+rVV10, optB88-vdW and RPBE are single points on those structures. optB88-vdW is close kin to rev-vdW-DF2, so their agreement shows little, and RPBE has no dispersion, so it binds large fragments too weakly. A star marks what is adsorbed. Each fragment is alone in its cell on a clean face, where a film that grows is crowded and rough. Energies are electronic, with no zero-point energy unless they say so. The slab is Mo18Si42, with its lowest 27 atoms held, in a cell of 1.07 nm² by 22.5 Å, with a dipole correction. Its k-mesh is 2×2 shifted for structures and 3×3 for energies, which are extrapolated from a Gaussian smearing of 0.2 eV. Each energy had a search for lower electronic states. rev-vdW-DF2's also tested for a magnet, and the other methods have spin only where it found one. Free molecules and solids were relaxed in rev-vdW-DF2 too, in cells and meshes of their own, and each method has one cutoff for them and the slab. Atoms count as bonded within 1.22 times the sum of their covalent radii plus 0.1 Å, and hollows of different stacking aren't told apart. Wavenumbers are with the slab held still, so by the reduced mass the stretch of a bond to one of its atoms is too low, by up to about half where that atom is much the lighter.", "search": "The learned potential PET-MAD relaxed 112 starts, which were made by docking it at random sites. It then tried 64 changes to the lowest. Another learned potential relaxed 144 more starts. DFT relaxed 5 of the proposed structures.", "known_errors": ["Against 9 binding energies of H, O and small molecules on Ru, Rh and Ir, derived from measurements, the mean absolute error was 0.33 eV (29% of the mean size) in rev-vdW-DF2, 0.49 (43%) in r²SCAN+rVV10, 0.33 (29%) in optB88-vdW and 0.29 (25%) in RPBE. In rev-vdW-DF2, all of them were too strong. RPBE's error is mostly that of NH₃ and two alkanes, which it binds too weakly or not at all. In rev-vdW-DF2, 7 differences between them of over 0.2 eV (0.61 on average) were 25% off, and 100% had the right sign. So rev-vdW-DF2 missed our pass mark (0.2 eV and 25%, with differences under 50% off and 85% right in sign). Trends between faces are barely tested. No measured case had a halogen, a precursor or a large ligand, or was on Mo or a compound.", "A random 75 early fragments were searched again, about three times as hard and from another seed. In rev-vdW-DF2 that found a state over 0.1 eV lower (3% of a mean formation energy) in 6 of them, by at most 0.8 eV. The larger ones among them had had about 50 to 65 starts on PET-MAD, where later ones have 112."], "first_starts_that_became_something_else_on_PET-MAD": {"cyclo[C(CH3)CHN]*": 12}, "formation_energy_eV": {"reaction": "3 CH4(g) + NH3(g) → CH3C(CH)N* + 5.5 H2(g)", "rev-vdW-DF2": 2.21, "r²SCAN+rVV10": 2.57, "optB88-vdW": 2.13, "RPBE": 3.76, "range": "1.63 eV, 61% of their mean size (0.44 eV without RPBE)", "signs": "agree"}, "in_rev-vdW-DF2": {"bonded": "C to 1 Mo and 1 Si; N to 1 Mo and 1 Si", "bonds_to_the_slab_Å": {"C1–Si(s)": [1.86], "C1–Mo(s)": [2.48], "N8–Si(s)": [1.76], "N8–Mo(s)": [2.17]}, "own_bonds_Å": {"C1–H2": 1.09, "C1–C3": 1.42, "C3–C4": 1.51, "C4–H5": 1.1, "C4–H6": 1.1, "C4–H7": 1.1, "C3–N8": 1.36}, "bader_charge_e": -1.86, "bader_charges_e": {"C1": -0.89, "H2": 0.04, "C3": 0.47, "C4": 0.01, "H5": 0.02, "H6": 0.04, "H7": 0.03, "N8": -1.56}, "work_function_eV": {"clean": 5.07, "with_it": 4.56}, "d_band_centre_of_the_bonded_atoms_when_clean_eV": -0.19, "largest_move_of_a_slab_atom_Å": 0.43, "wavenumbers_cm-1": "131 171 195 247 256 353 395 539 625 684 838 907 969 993 1122 1301 1310 1336 1410 1419 2923 2979 3036 3045", "poses_and_their_eV_above_it_on_the_structures_mesh": [["C to 1 Mo and 1 Si; N to 1 Mo and 1 Si", 0.0], ["C to 1 Mo and 1 Si; N to 1 Mo and 1 Si", 0.22], ["C to 2 Si; N to 2 Si", 0.39], ["C to 1 Si; N to 1 Mo and 2 Si", 0.62], ["C to 2 Si; N to 1 Mo and 2 Si", 0.63]], "structure_Å": "C1 0.00 0.00 0.62; H2 0.67 -0.58 1.27; C3 -0.22 1.34 1.06; C4 0.58 1.84 2.23; H5 1.60 1.43 2.26; H6 0.06 1.49 3.14; H7 0.60 2.94 2.25; N8 -1.16 2.18 0.56; Mo(s) 1.11 0.33 -1.57; Si(s) -1.17 -0.92 -0.50; Mo(s) -0.30 3.20 -1.15; Si(s) -2.77 1.71 0.03"}, "run_times": ["a search for a fragment's poses with the learned potential PET-MAD (68 atoms): 494 s on 16 vCPUs (AMD EPYC).", "relaxations with a learned potential, and not DFT (68 atoms): 26 s on one shared H100.", "rev-vdW-DF2 relaxation of a slab, 6 runs (60 to 68 atoms): 35 to 256 s each on 16 vCPUs (AMD EPYC, Intel Xeon).", "rev-vdW-DF2 single point on a slab, with a search for lower electronic states, 3 runs (60 to 68 atoms): 17 to 202 s each on 16 vCPUs (AMD EPYC, Intel Xeon).", "r²SCAN+rVV10 single point on a slab, with a search for lower electronic states, 2 runs (60 to 68 atoms): 61 to 179 s each on 16 vCPUs (AMD EPYC, Intel Xeon).", "optB88-vdW single point on a slab, with a search for lower electronic states, 2 runs (60 to 68 atoms): 24 to 101 s each on 16 vCPUs (AMD EPYC, Intel Xeon).", "RPBE single point on a slab, with a search for lower electronic states, 2 runs (60 to 68 atoms): 34 to 91 s each on 16 vCPUs (Intel Xeon).", "rev-vdW-DF2 force constants of an adsorbate by finite differences in the DFT code, 2 runs (68 atoms): 180 to 227 s each on 16 vCPUs (AMD EPYC)."]}